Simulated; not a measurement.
{"formula": "BaTe", "space_group": "Fm-3m", "property": "core-level binding energy in X-ray photoemission", "of": {"line": "Te 3d5/2"}, "method": {"name": "HSE06 without the valence electrons' spin–orbit coupling, with a core electron taken out of one atom in a supercell of 32 atoms, and the valence electrons relaxed (ΔSCF)", "program": "dft", "known_error": "In our tests without moments, this calculation in HSE06 put 15 measured lines of elements past Ti too low by 0.4 to 2.8 eV, so only differences between one element's crystals should be set against measurements."}, "notes": ["The hole leaves the supercell charged. The DFT code adds 0.35 eV for its periodic images, with the electrons' permittivity of 5.4 that it gives in r²SCAN.", "Counted from the valence band's top, an energy tells as much of that top as of the atom's charge, and a spectrum that is counted from the Fermi level would lie higher.", "If the valence band's top is mainly of the p states of Te, spin–orbit coupling would raise it, and the energy with it, by tenths of an eV.", "The energies are the calculation's own, with no measured line to set their scale. In the supercell, the DFT code's search for a lower state of the electrons was off. Satellites, vibrations and surfaces are left out.", "The remaining notes are on the crystal's structure and ground state.", "The gap in r²SCAN+rVV10 is typically 20 to 30% too narrow, by our tests.", "With spin–orbit coupling a gap in r²SCAN+rVV10 is usually too narrow, so it needn't be nearer the real one than the gap without."], "values": {"binding_energy_from_the_valence_band_top_eV": 568.02, "counted_from": "the valence band's top"}, "structure": {"cell": {"a": 7.016}, "sites": [["Ba", "4a", 0, 0, 0], ["Te", "4b", 0.5, 0.5, 0.5]], "relaxed_in": "r²SCAN+rVV10", "starting_structure": "a measured one from the Crystallography Open Database"}, "ground_state": {"method": "r²SCAN+rVV10", "program": "dft", "energy_above_hull_meV_per_atom": 0, "magnetic_order": "none"}, "notes_on_the_results": {"notes": ["The same calculation in plain r²SCAN gives 570.96 eV. Part of that difference is the core's own, and alike in all of the element's crystals."]}, "run_times": {"this_property": ["HSE06 single point (2 atoms, 128 k-points): 5 s on 16 vCPUs (AMD EPYC).", "r²SCAN DFPT permittivity and Born charges with their ground state (2 atoms, 6×6×6 k-mesh, 6×6×6 k-mesh for the density and further k-points of its own for the field's response): 10 s on 4 vCPUs (AMD EPYC).", "pydefect, image-charge correction: 2 s on 4 vCPUs (Intel Xeon).", "HSE06 ΔSCF core-level binding energy from a ground state and a spin-polarised core-hole run (32 atoms, 2×2×2 k-mesh): 17 min on 32 vCPUs (Intel Xeon).", "r²SCAN+rVV10 single point (2 atoms, 128 k-points): 4 s on 4 vCPUs (AMD EPYC).", "r²SCAN single point (2 atoms, 128 k-points): 3 s on 4 vCPUs (AMD EPYC).", "r²SCAN ΔSCF core-level binding energy from a ground state and a spin-polarised core-hole run (32 atoms, 2×2×2 k-mesh): 35 s on 16 vCPUs (Intel Xeon).", "Together these used 9.4 vCPU-hours."]}}